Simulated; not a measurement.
{"reaction": "Ta(NMe2)5 + SiH4 → TaH(NMe2)4 + SiH3(NMe2)", "what": "Exchange of NMe2 in pentakis(dimethylamido)tantalum (PDMAT) with SiH4, giving the hydride and SiH3–NMe2, in the gas", "ligands": {"NMe2": "dimethylamido"}, "about": "Each species is calculated as one uncharged molecule in vacuum, in its lowest form found, whatever its form in a real solid, liquid or vapour. Molecules are chosen to fill series, and some have never been made.", "series": ["Exchange of X in TaX5 with SiH4, giving the hydride and SiH3–X, in the gas", "Exchange of NMe2 in Ta(NMe2)5 with a co-reactant, in the gas"], "method": {"program": "The DFT code, in Gaussian basis sets, with all electrons and scalar relativity (X2C).", "structures": "Shapes, conformers and spins were searched with the learned potential OrbMol-v2. The lowest few of each spin were then relaxed in PBE0-D3(BJ), which also gave the harmonic vibrations. That used x2c-TZVPPall on C and H, and the energies' basis on other atoms.", "energies": "Single points on those structures, each with a search for lower electronic states, in x2c-TZVPPall (quadruple zeta from K on) with added diffuse functions, and with no counterpoise correction. Open shells are unrestricted, and so is a singlet where that lowers it. Each species has the spin that is lowest in ωB97M-V, which is the main method. ωB97M(2) is a double hybrid.", "thermal_terms": "An ideal gas at 1 bar, of rigid rotors with PBE0-D3(BJ)'s unscaled harmonic vibrations. The entropy of modes under about 100 cm⁻¹ is damped by Grimme's formula. Only one conformer counts, so entropies and free energies of floppy molecules are rough. All the methods share these terms, and the spin–orbit shift.", "charges_and_bond_orders": "Intrinsic charges and spin populations come from the DFT code's own form of intrinsic atomic orbitals, and bond orders are Wiberg–Mayer indices in similar orbitals.", "spin_orbit_coupling": "Its shift is that of self-consistent two-component PBE0, in a triple-zeta basis with spin–orbit core potentials on heavy atoms. A light degenerate radical has its first-order lowering instead, and a free F, Cl or Br atom has its hydride's shift plus that lowering (an atom's from the DFT code's built-in PBE atom)."}, "check_against_measurements": "This reaction counts as unchecked, as the check had too few cases like it. On 30 measured exchange enthalpies (nearly all the mean, per ligand, of replacing all of a centre's halides, methyls or hydrides with HF or water), ωB97M-V is off by a mean of 5 kJ/mol (11%), and passes the marks that were set beforehand.", "check_of_the_search": "Of 139 random reactions that were searched again, with 2.5 times the effort and other random starts, 0 of 263 species and 2 of 32 saddles came out over 4 kJ/mol lower. The largest fall in a barrier was 41 kJ/mol (13%). The reaction enthalpies moved by a mean of 0.1 kJ/mol (0.04%). That leaves out 1 whose repeat hadn't ended.", "products_less_reactants": {"enthalpy_at_298_K_kJ_per_mol": {"ωB97M-V": 20.0, "PBE0-D3(BJ)": 18.6, "r²SCAN-D4": 24.9, "ωB97M(2)": 25.8}, "agreement": "The 4 values agree on its sign. They span 7 kJ/mol, or 36% of ωB97M-V's.", "its_parts_kJ_per_mol": {"ωB97M-V electronic energy": 18.9, "spin–orbit shift": -0.3, "PBE0-D3(BJ) zero-point energy": 2.6, "heating to 298 K": -1.1}, "PBE0-D3(BJ)_entropy_at_298_K_J_per_mol_K": 57, "ωB97M-V_Gibbs_energy_at_1_bar_kJ_per_mol": {"298 K": 3, "500 K": -8, "700 K": -18}, "D3(BJ)_dispersion's_part_of_PBE0's_value_kJ_per_mol": 19.5}, "barrier": {"path": "One step, in the reactant's spin, in which one molecule of silane passes a hydrogen to the centre and takes the ligand, through a four-membered ring. No other mechanism was searched, and one may be faster.", "no_result": "In 32 tries the learned potential OrbMol-v2 found no saddle point that joins these reactants and products. That doesn't show that there is none."}, "species": [{"species": "Ta(NMe2)5", "name": "pentakis(dimethylamido)tantalum (PDMAT)", "formula": "C10H30N5Ta", "spin": "singlet", "starts_relaxed": {"by the learned potential": 40, "by DFT, until clearly higher": 1}, "in_PBE0-D3(BJ)": {"bonds_to_the_centre": [{"ligand": "NMe2", "count": 2, "distances_Å": {"Ta–N": 2.023}, "bond_order": 0.9, "relaxed_force_constant_N_per_m": 278, "ligand's_intrinsic_charge_e": -0.32}, {"ligand": "NMe2", "count": 2, "distances_Å": {"Ta–N": 2.039}, "bond_order": 0.9, "relaxed_force_constant_N_per_m": 269, "ligand's_intrinsic_charge_e": -0.32}, {"ligand": "NMe2", "count": 1, "distances_Å": {"Ta–N": 1.98}, "bond_order": 1.0, "relaxed_force_constant_N_per_m": 355, "ligand's_intrinsic_charge_e": -0.27}], "angles_degrees": {"N–Ta–N": [86, 87, 102, 109, 142, 157]}, "centre's_charge_e": {"intrinsic": 1.53, "Bader": 2.69}, "dipole_moment_D": 0.72, "highest_filled_level_eV": -5.47, "orbital_gap_eV": 5.19, "zero_point_energy_kJ_per_mol": 1076.7, "entropy_at_298_K_J_per_mol_K": 671, "strongest_harmonic_infrared_bands_[cm⁻¹,km/mol]": [[989, 526], [999, 182], [2959, 328], [2969, 649], [2991, 366]], "atoms_Å": "Ta 0.000 0.000 0.000; C 0.875 2.609 1.448; N 0.380 1.970 0.260; C 0.035 2.936 -0.751; H 1.724 3.271 1.224; H 1.204 1.869 2.178; H 0.106 3.235 1.929; H -0.372 2.451 -1.640; H -0.714 3.664 -0.403; H 0.921 3.510 -1.059; C -1.604 -1.699 2.048; N -0.638 -1.646 0.986; C -0.035 -2.935 0.759; H -2.110 -0.739 2.160; H -1.140 -1.949 3.015; H -2.368 -2.468 1.859; H -0.792 -3.669 0.448; H 0.452 -3.338 1.660; H 0.721 -2.885 -0.025; C 2.962 0.353 0.398; N 1.797 -0.344 0.899; C 2.120 -1.002 2.137; H 3.342 1.089 1.121; H 3.780 -0.353 0.197; H 2.738 0.882 -0.529; H 1.238 -1.472 2.567; H 2.893 -1.773 1.998; H 2.519 -0.290 2.875; C 1.514 -1.297 -2.296; N 0.389 -0.490 -1.879; C -0.408 -0.083 -3.015; H 2.148 -0.749 -3.006; H 1.178 -2.214 -2.797; H 2.129 -1.579 -1.442; H -1.269 0.503 -2.697; H -0.776 -0.955 -3.572; H 0.184 0.525 -3.713; C -2.659 1.672 0.442; N -1.961 0.546 -0.118; C -2.913 -0.414 -0.632; H -1.963 2.372 0.898; H -3.243 2.209 -0.320; H -3.375 1.353 1.216; H -3.607 -0.761 0.146; H -3.522 0.033 -1.431; H -2.410 -1.290 -1.043"}}, {"species": "SiH4", "name": "silane", "formula": "H4Si", "smiles": "[SiH4]", "spin": "singlet"}, {"species": "TaH(NMe2)4", "name": "tetrakis(dimethylamido)hydridotantalum", "formula": "C8H25N4Ta", "spin": "singlet", "starts_relaxed": {"by the learned potential": 32, "by DFT, until clearly higher": 2}, "in_PBE0-D3(BJ)": {"bonds_to_the_centre": [{"ligand": "H", "count": 1, "distances_Å": {"Ta–H": 1.773}, "bond_order": 0.8, "relaxed_force_constant_N_per_m": 183, "ligand's_intrinsic_charge_e": -0.28}, {"ligand": "NMe2", "count": 2, "distances_Å": {"Ta–N": 2.02}, "bond_order": 0.94, "relaxed_force_constant_N_per_m": 310, "ligand's_intrinsic_charge_e": -0.28}, {"ligand": "NMe2", "count": 2, "distances_Å": {"Ta–N": 1.985}, "bond_order": 0.98, "relaxed_force_constant_N_per_m": 332, "ligand's_intrinsic_charge_e": -0.28}], "angles_degrees": {"H–Ta–N": [75, 82, 119, 121], "N–Ta–N": [95, 96, 97, 120, 157]}, "centre's_charge_e": {"intrinsic": 1.4, "Bader": 2.56}, "dipole_moment_D": 1.84, "highest_filled_level_eV": -5.89, "orbital_gap_eV": 5.59, "zero_point_energy_kJ_per_mol": 879.4, "entropy_at_298_K_J_per_mol_K": 606, "strongest_harmonic_infrared_bands_[cm⁻¹,km/mol]": [[995, 331], [1805, 261], [2978, 501], [2984, 302], [3019, 279]], "atoms_Å": "Ta 0.000 0.000 0.000; H -1.030 0.412 -1.383; C -2.742 0.321 1.313; N -1.770 -0.599 0.767; C -2.429 -1.809 0.330; H -3.501 0.601 0.568; H -3.271 -0.136 2.161; H -2.261 1.234 1.662; H -1.710 -2.520 -0.077; H -2.948 -2.290 1.171; H -3.181 -1.606 -0.445; C 0.711 2.718 1.219; N 0.369 1.330 1.427; C 0.330 0.994 2.830; H 0.762 2.945 0.155; H -0.036 3.382 1.674; H 1.682 2.959 1.673; H -0.405 1.609 3.367; H 0.048 -0.050 2.973; H 1.306 1.156 3.308; C 0.811 -2.622 1.262; N 0.852 -1.791 0.081; C 1.599 -2.423 -0.982; H 1.818 -2.801 1.662; H 0.207 -2.159 2.043; H 0.368 -3.603 1.041; H 1.633 -1.781 -1.861; H 1.140 -3.377 -1.274; H 2.630 -2.640 -0.669; C 2.650 0.854 -0.939; N 1.263 0.794 -1.356; C 1.113 1.336 -2.679; H 3.020 1.888 -0.925; H 3.298 0.284 -1.619; H 2.781 0.442 0.065; H 1.720 0.782 -3.411; H 1.445 2.384 -2.723; H 0.070 1.288 -2.987"}}, {"species": "SiH3(NMe2)", "name": "(dimethylamino)silane", "formula": "C2H9NSi", "spin": "singlet", "starts_relaxed": {"by the learned potential": 16, "by DFT, until clearly higher": 1}, "in_PBE0-D3(BJ)": {"bonds_to_the_centre": [{"ligand": "H", "count": 2, "distances_Å": {"Si–H": 1.485}, "bond_order": 0.95, "relaxed_force_constant_N_per_m": 281, "ligand's_intrinsic_charge_e": -0.14}, {"ligand": "H", "count": 1, "distances_Å": {"Si–H": 1.497}, "bond_order": 0.89, "relaxed_force_constant_N_per_m": 265, "ligand's_intrinsic_charge_e": -0.17}, {"ligand": "NMe2", "count": 1, "distances_Å": {"Si–N": 1.717}, "bond_order": 0.89, "relaxed_force_constant_N_per_m": 412, "ligand's_intrinsic_charge_e": -0.34}], "angles_degrees": {"H–Si–H": [107, 111], "H–Si–N": [108, 115]}, "centre's_charge_e": {"intrinsic": 0.79, "Bader": 2.82}, "dipole_moment_D": 0.99, "highest_filled_level_eV": -6.41, "orbital_gap_eV": 6.18, "zero_point_energy_kJ_per_mol": 281.1, "entropy_at_298_K_J_per_mol_K": 327, "strongest_harmonic_infrared_bands_[cm⁻¹,km/mol]": [[968, 325], [2151, 180], [2220, 212], [2979, 172], [3036, 86]], "atoms_Å": "Si 0.000 0.000 0.000; H 1.005 0.355 1.035; H -0.252 1.139 -0.920; H 0.577 -1.113 -0.817; C -2.717 -0.408 0.069; N -1.474 -0.368 0.800; C -1.480 -1.180 1.992; H -3.546 -0.082 0.707; H -2.961 -1.416 -0.300; H -2.676 0.263 -0.791; H -0.539 -1.070 2.533; H -1.625 -2.249 1.778; H -2.289 -0.866 2.663"}}], "run_times": ["search over shapes, conformers and spins, with the learned potential OrbMol-v2, 4 runs (5 to 46 atoms): 10 to 579 s each on 4 vCPUs (AMD EPYC).", "PBE0-D3(BJ) relaxations and vibrations, in the DFT code, 2 runs (38 to 46 atoms): 586 to 721 s each on 16 vCPUs (AMD EPYC).", "single points in four functionals, with PBE0's charges and bond orders, in the DFT code, 2 runs (38 to 46 atoms): 241 to 329 s each on 16 vCPUs (AMD EPYC).", "PBE0-D3(BJ) relaxations and vibrations, in the DFT code, 2 runs (5 to 13 atoms): 10 to 25 s each on 4 vCPUs (AMD EPYC).", "single points in four functionals, with PBE0's charges and bond orders, in the DFT code, 2 runs (5 to 13 atoms): 12 to 33 s each on 4 vCPUs (AMD EPYC).", "PBE0 single points without and with spin–orbit coupling, in the DFT code, 2 runs (38 to 46 atoms): 18 to 22 s each on 16 vCPUs (AMD EPYC).", "PBE0 single points without and with spin–orbit coupling, in the DFT code, 2 runs (5 to 13 atoms): 2 to 5 s each on 4 vCPUs (AMD EPYC).", "search for the saddle point, with the learned potential OrbMol-v2 (51 atoms): 2,289 s on 4 vCPUs (Intel Xeon)."]}